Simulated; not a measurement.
{"material": "amorphous SiO₂/largely crystalline HfO₂ with an oxide layer of 50% La and 50% Ta", "family": "dipole layers between amorphous silica and largely crystalline hafnia", "design": {"dopant": "La", "codopant": "Ta", "share": 50}, "added_cations_1e14_per_cm2": {"La": 3.63, "Ta": 3.63}, "method": "Learned potentials made this structure. NEP89 quenched the two films, and PET-MAD relaxed them, and then, with every mass set to 25 u, melted the middle of the stack at 5000 K, held it at 3200 K for 4.5 ps, cooled it to 1400 K in 9 ps and then to 100 K, and relaxed it. r²SCAN at 500 eV (PAW, Γ point, dipole correction) then relaxed it for up to 12 steps, towards 0.12 eV/Å. Atoms tagged 0 stayed where the potentials put them, and those tagged 2 moved as one body. The undoped stacks' and crystalline oxides' values were calculated beforehand in the DFT code, with the same PAW files. A threshold shift is the vacuum step of a blank, which is the same stack with a layer of HfO₂, less this stack's.", "check_against_measurements": "This method missed its check: for six elements, differences between mean shifts were 0.32 V off, where 0.25 was allowed and predicting no change gives 0.44. That supports a large change's direction, and not its size. The other quantities are unchecked.", "limits": "There is no silicon channel, gate metal or fixed charge, and the layer was put at the interface by hand. The potentials have no explicit long-range electrostatics. PET-MAD's energies favour large dipoles more than r²SCAN's do, so it probably exaggerates differences between layers. The slab's free faces can set its gap. The melt's height is fixed by an assumed volume for each oxide, which the added thickness mostly repeats.", "note": "This is one small glass. Its step scatters from glass to glass by 0.6 to 1.2 V, depending on the layer, so only the mean of many is a prediction. A state's shares are as the DFT code divides it among the atoms, and another division would give other shares.", "zero_of_the_shifts": "The blank only adds HfO₂ to HfO₂, which should shift nothing, yet its vacuum step lies 0.26 ± 0.05 V from that of the stack with no layer, for an unknown cause. So the zero of these shifts is unsure by about that much, and those from the blank were mostly more negative than the measured ones.", "threshold_shift_of_all_cells_V": {"mean": -0.384, "standard_error": 0.066, "cells": 128, "mean_from_the_stack_with_no_layer": -0.119}, "r2SCAN": {"vacuum_step_hafnia_less_silica_eV": -1.133, "slab_gap_eV": 4.043, "highest_filled_state_shares": {"O": 0.94, "Si": 0.01, "Hf": 0.01, "La": 0.01, "Ta": 0.04}, "lowest_empty_state_shares": {"O": 0.34, "Si": 0.01, "Hf": 0.08, "La": 0.06, "Ta": 0.52}, "threshold_shift_V": -0.557, "largest_force_left_eV_per_angstrom": 0.104, "dopants": {"La": {"effective_coordination_number": 6.8, "oxygen_bond_angstrom": 2.499, "share_of_its_oxygens_on_Si": 0.26, "share_of_its_oxygens_on_Hf": 0.57}, "Ta": {"effective_coordination_number": 5.07, "oxygen_bond_angstrom": 1.946, "share_of_its_oxygens_on_Si": 0.17, "share_of_its_oxygens_on_Hf": 0.5}}, "Si_O_Si_bridges": 44, "oxygens_on_one_Si": 8, "O_O_bonds": 0}, "structure_from_the_learned_potentials": {"cell_angstrom": [10.5, 10.5, 30.0], "elements": "O O O O O O O O O Si O O Si Si O Si Si Si O O O O O O O Si O O O O O Si O O O O O O O O O O Si Si Si O Si O O O Si O O O Si Si O O Si Si Si O Si O Si Si O O Si O Si Si O Hf O O O O O O O Hf Hf O O O Hf Hf O Hf O O O Hf Hf O Hf O O O Hf O O O O O O Hf O O O O Hf O O Hf O Hf Hf O O O O Hf O Hf O O O O O Hf O Hf Hf O Hf Hf O Hf O Hf O O O O O O O O O O O O La La O O Ta La O O La O Ta Ta O Ta", "tags": "100100010010101110101101110110001101111000110010000000101110111110110000222121121221112121122211111112121211212221111122122112111222221221222122111111111111111111111111", "positions_angstrom": [[2.343, 2.428, 10.509], [7.977, 2.748, 7.068], [0.426, 9.484, 7.65], [2.782, 9.715, 12.737], [2.584, 2.646, 5.941], [4.185, 0.449, 6.402], [9.515, 9.741, 5.464], [1.321, 5.729, 9.847], [2.039, 4.202, 7.967], [7.746, 1.691, 8.264], [0.237, 9.509, 12.536], [6.371, 1.012, 7.807], [2.671, 1.075, 9.654], [0.568, 9.525, 6.024], [5.768, 7.316, 13.541], [5.262, 4.992, 9.924], [1.437, 6.098, 11.402], [9.56, 9.828, 8.438], [6.482, 10.13, 10.532], [1.297, 8.131, 5.527], [8.617, 6.223, 10.24], [4.27, 0.804, 9.775], [8.597, 4.931, 5.827], [8.688, 8.127, 12.084], [7.491, 1.958, 9.918], [3.18, 3.456, 11.494], [0.085, 3.268, 6.439], [10.452, 6.108, 12.115], [5.619, 6.048, 11.109], [8.351, 9.051, 7.683], [9.152, 0.88, 8.268], [5.559, 10.349, 7.06], [5.609, 9.939, 14.388], [2.413, 4.879, 11.893], [2.138, 6.81, 7.702], [1.99, 10.218, 10.309], [9.758, 9.281, 9.951], [6.582, 1.326, 12.605], [3.266, 2.768, 12.957], [9.245, 4.48, 8.411], [2.243, 1.184, 8.093], [7.773, 6.522, 7.778], [8.889, 6.523, 11.785], [2.71, 9.062, 11.234], [9.147, 3.828, 6.902], [1.614, 5.299, 5.644], [6.43, 0.811, 14.195], [8.038, 7.598, 5.441], [1.598, 0.23, 5.691], [6.657, 4.666, 9.038], [1.607, 3.85, 6.449], [4.051, 5.562, 8.96], [10.165, 6.702, 6.807], [6.602, 9.758, 5.92], [7.264, 0.908, 11.18], [1.216, 6.734, 6.367], [1.581, 9.744, 14.94], [7.731, 5.779, 12.606], [5.068, 9.881, 9.805], [2.69, 1.112, 6.524], [6.096, 5.991, 12.685], [2.047, 7.601, 11.393], [9.481, 9.456, 11.532], [4.203, 8.827, 10.673], [1.366, 10.232, 13.434], [8.066, 5.465, 8.958], [4.585, 3.72, 10.707], [8.69, 0.334, 11.701], [8.619, 6.443, 6.405], [5.19, 9.317, 8.292], [2.451, 5.576, 8.715], [8.099, 9.102, 6.071], [5.578, 3.962, 22.742], [4.108, 7.463, 24.129], [2.812, 2.216, 24.504], [9.172, 1.147, 18.766], [5.254, 9.212, 24.554], [7.128, 4.011, 18.732], [7.989, 9.244, 17.26], [8.107, 3.964, 22.552], [1.837, 2.244, 20.887], [6.694, 5.712, 23.032], [1.444, 2.215, 23.029], [9.766, 4.012, 19.212], [9.168, 9.115, 19.814], [4.663, 3.724, 20.241], [1.445, 9.214, 23.027], [2.813, 4.169, 20.404], [0.006, 2.212, 24.556], [2.845, 0.261, 20.35], [6.088, 7.329, 19.084], [2.813, 9.217, 24.502], [2.811, 5.718, 24.503], [4.108, 0.462, 24.132], [8.205, 3.812, 20.449], [6.75, 1.145, 17.763], [5.598, 2.64, 18.906], [1.534, 9.26, 20.967], [4.419, 1.026, 19.343], [3.468, 9.665, 16.85], [5.358, 6.147, 17.609], [2.858, 7.464, 22.544], [9.013, 6.111, 14.837], [5.253, 5.712, 24.554], [1.568, 0.664, 18.805], [8.062, 5.715, 24.508], [6.959, 2.099, 20.653], [8.34, 0.41, 20.489], [0.328, 3.965, 22.742], [9.564, 2.095, 20.987], [0.329, 7.465, 22.741], [0.006, 9.214, 24.554], [9.359, 7.464, 24.134], [3.75, 6.244, 16.406], [9.074, 2.47, 16.446], [2.678, 4.718, 17.236], [0.644, 4.222, 14.216], [5.226, 3.935, 15.242], [4.107, 3.962, 24.132], [8.108, 0.464, 22.55], [1.033, 7.997, 18.645], [8.064, 2.216, 24.509], [8.109, 7.463, 22.55], [1.746, 0.122, 16.794], [1.098, 1.322, 13.411], [6.695, 2.214, 23.034], [3.735, 8.966, 19.775], [3.364, 5.84, 18.934], [7.387, 5.656, 20.928], [2.858, 0.464, 22.546], [5.58, 0.464, 22.742], [9.36, 0.462, 24.133], [0.329, 0.464, 22.738], [1.443, 5.716, 23.028], [7.708, 7.541, 20.241], [5.254, 2.213, 24.559], [6.696, 9.214, 23.032], [0.315, 2.278, 19.416], [5.582, 7.463, 22.741], [9.358, 3.963, 24.136], [8.063, 9.216, 24.507], [2.308, 7.584, 20.103], [2.855, 3.964, 22.548], [0.005, 5.714, 24.557], [4.649, 3.815, 17.436], [6.873, 9.384, 20.842], [3.183, 3.936, 15.309], [1.778, 1.916, 15.978], [5.469, 4.731, 13.473], [1.682, 5.782, 20.932], [1.735, 7.036, 14.215], [7.849, 0.384, 14.997], [1.896, 3.534, 18.7], [5.726, 7.821, 16.489], [3.796, 8.254, 14.883], [8.76, 4.686, 17.1], [8.787, 6.867, 18.575], [6.523, 5.175, 16.238], [8.457, 0.788, 16.886], [7.475, 8.194, 14.998], [10.236, 10.22, 16.979], [0.812, 5.226, 16.651], [5.438, 9.562, 18.186], [5.85, 2.115, 14.986], [0.372, 6.113, 15.01], [1.864, 2.853, 14.314], [10.27, 7.628, 16.282], [9.794, 8.392, 17.927]]}, "structure_after_r2SCAN": {"cell_angstrom": [10.5, 10.5, 30.0], "elements": "O O O O O O O O O Si O O Si Si O Si Si Si O O O O O O O Si O O O O O Si O O O O O O O O O O Si Si Si O Si O O O Si O O O Si Si O O Si Si Si O Si O Si Si O O Si O Si Si O Hf O O O O O O O Hf Hf O O O Hf Hf O Hf O O O Hf Hf O Hf O O O Hf O O O O O O Hf O O O O Hf O O Hf O Hf Hf O O O O Hf O Hf O O O O O Hf O Hf Hf O Hf Hf O Hf O Hf O O O O O O O O O O O O La La O O Ta La O O La O Ta Ta O Ta", "tags": "100100010010101110101101110110001101111000110010000000101110111110110000222121121221112121122211111112121211212221111122122112111222221221222122111111111111111111111111", "positions_angstrom": [[2.384, 2.472, 10.477], [7.977, 2.748, 7.068], [0.426, 9.484, 7.65], [2.818, 9.755, 12.664], [2.584, 2.646, 5.941], [4.185, 0.449, 6.402], [9.515, 9.741, 5.464], [1.314, 5.705, 9.838], [2.039, 4.202, 7.967], [7.746, 1.691, 8.264], [0.258, 9.52, 12.543], [6.371, 1.012, 7.807], [2.696, 1.106, 9.644], [0.568, 9.525, 6.024], [5.943, 7.448, 13.39], [5.276, 5.019, 9.906], [1.496, 6.122, 11.372], [9.56, 9.828, 8.438], [6.516, 10.176, 10.51], [1.297, 8.131, 5.527], [8.701, 6.258, 10.192], [4.294, 0.829, 9.76], [8.597, 4.931, 5.827], [8.729, 8.12, 12.071], [7.526, 2.001, 9.892], [3.237, 3.48, 11.47], [0.085, 3.268, 6.439], [10.515, 6.122, 12.113], [5.635, 6.146, 11.015], [8.351, 9.051, 7.683], [9.152, 0.88, 8.268], [5.559, 10.349, 7.06], [5.767, 10.11, 14.275], [2.5, 4.924, 11.854], [2.138, 6.81, 7.702], [2.006, 10.246, 10.27], [9.782, 9.282, 9.945], [6.643, 1.497, 12.517], [3.325, 2.768, 12.916], [9.245, 4.48, 8.411], [2.243, 1.184, 8.093], [7.773, 6.522, 7.778], [8.936, 6.511, 11.76], [2.734, 9.089, 11.172], [9.147, 3.828, 6.902], [1.614, 5.299, 5.644], [6.539, 1.013, 14.106], [8.038, 7.598, 5.441], [1.598, 0.23, 5.691], [6.657, 4.666, 9.038], [1.607, 3.85, 6.449], [4.051, 5.562, 8.96], [10.165, 6.702, 6.807], [6.602, 9.758, 5.92], [7.306, 0.959, 11.144], [1.216, 6.734, 6.367], [1.709, 9.751, 14.893], [7.751, 5.702, 12.471], [5.098, 9.91, 9.799], [2.69, 1.112, 6.524], [6.151, 6.078, 12.573], [2.054, 7.638, 11.278], [9.512, 9.462, 11.523], [4.241, 8.851, 10.663], [1.42, 10.253, 13.406], [8.066, 5.465, 8.958], [4.648, 3.74, 10.702], [8.702, 0.33, 11.692], [8.619, 6.443, 6.405], [5.19, 9.317, 8.292], [2.451, 5.576, 8.715], [8.099, 9.102, 6.071], [5.868, 4.296, 22.519], [4.398, 7.797, 23.906], [3.103, 2.55, 24.281], [9.453, 1.451, 18.543], [5.545, 9.546, 24.332], [7.331, 4.352, 18.549], [8.158, 9.459, 17.069], [8.398, 4.298, 22.329], [2.111, 2.579, 20.676], [6.985, 6.046, 22.81], [1.734, 2.55, 22.806], [9.999, 4.301, 18.968], [9.412, 9.406, 19.562], [4.905, 4.061, 20.037], [1.735, 9.548, 22.804], [3.061, 4.509, 20.189], [0.296, 2.546, 24.333], [3.102, 0.587, 20.167], [6.344, 7.582, 18.893], [3.104, 9.551, 24.279], [3.102, 6.053, 24.28], [4.398, 0.797, 23.909], [8.464, 4.136, 20.23], [7.019, 1.398, 17.655], [5.836, 2.922, 18.74], [1.768, 9.568, 20.73], [4.674, 1.315, 19.174], [3.733, 9.809, 16.663], [5.584, 6.341, 17.451], [3.148, 7.798, 22.322], [9.144, 6.345, 14.505], [5.543, 6.046, 24.332], [1.817, 0.96, 18.641], [8.353, 6.05, 24.286], [7.224, 2.429, 20.45], [8.597, 0.726, 20.252], [0.618, 4.299, 22.52], [9.834, 2.406, 20.77], [0.619, 7.799, 22.519], [0.297, 9.548, 24.332], [9.649, 7.798, 23.912], [4.088, 6.27, 16.034], [9.205, 2.765, 16.209], [2.84, 4.987, 17.001], [0.734, 4.278, 14.147], [5.325, 4.145, 15.153], [4.397, 4.296, 23.91], [8.398, 0.798, 22.327], [1.349, 8.573, 18.188], [8.354, 2.55, 24.287], [8.4, 7.797, 22.328], [1.941, 0.111, 16.753], [1.148, 1.34, 13.369], [6.986, 2.549, 22.812], [3.966, 9.266, 19.572], [3.601, 6.186, 18.62], [7.656, 5.969, 20.725], [3.148, 0.799, 22.323], [5.87, 0.799, 22.52], [9.651, 0.797, 23.91], [0.62, 0.798, 22.516], [1.733, 6.05, 22.806], [7.952, 7.844, 20.039], [5.545, 2.547, 24.336], [6.986, 9.548, 22.809], [0.576, 2.581, 19.204], [5.872, 7.797, 22.519], [9.648, 4.298, 23.913], [8.354, 9.551, 24.285], [2.489, 7.956, 19.753], [3.146, 4.299, 22.325], [0.295, 6.049, 24.334], [4.858, 4.05, 17.297], [7.14, 9.713, 20.614], [3.273, 3.953, 15.244], [1.893, 1.906, 15.904], [5.421, 4.878, 13.349], [1.956, 6.158, 20.675], [1.895, 7.119, 13.986], [7.994, 0.625, 14.845], [2.131, 3.849, 18.504], [5.923, 8.001, 16.331], [4.0, 8.4, 14.717], [8.945, 4.984, 16.898], [9.058, 7.103, 18.427], [6.736, 5.363, 16.047], [8.68, 1.079, 16.679], [7.657, 8.388, 14.808], [10.362, 10.476, 16.729], [0.991, 5.502, 16.433], [5.691, 9.8, 17.988], [5.948, 2.307, 14.896], [0.495, 6.226, 14.716], [1.933, 2.87, 14.275], [10.317, 7.78, 16.049], [9.921, 8.657, 17.652]]}, "run_times": ["melt and quench of 2 cells with the learned potential PET-MAD, 64 runs (168 atoms): 2,310 to 6,753 s each on 4 vCPUs (AMD EPYC, Intel Xeon).", "r²SCAN relaxation, 128 runs (168 atoms): 128 to 709 s each on 16 vCPUs (AMD EPYC, Intel Xeon).", "HSE06 single point, 4 runs (168 atoms): 451 to 754 s each on 16 vCPUs (AMD EPYC)."]}